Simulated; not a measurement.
{"film": "amorphous In–Zn oxide (In:Zn = 5:1)", "defect": "one added H", "method": "Plane-wave PAW DFT in VASP 6.6.1, with the potentials In_d, Ga_d_GW, Zn, O and H, at 450 eV, in a periodic amorphous cell of about 72 metal atoms, made self-consistent at the one k-point (¼, ¼, ¼). Each run begins with a rough one in PBEsol, which in a charged cell gives a BRMIX warning, as it starts from neutral atoms. Every run is a single point at a structure that r²SCAN relaxed in our DFT code, in a cell that a learned potential had quenched. A defect's structure is a minimum from a search about one site. It needn't be the lowest there, nor its charge the stable one. The cell has one defect for about 100 O, and a uniform background cancels any charge. Its O are matched to the perfect film's by the least movement, which also names any vacant site, and a distance from the defect is from the nearest of that site and its H. r²SCAN and LAK are meta-GGAs, and HSE06 is a screened hybrid. A shift is a core electron's binding energy, as XPS sees it, less its element's mean in the perfect cell. An initial-state shift has no hole, and is that of the depth of r²SCAN's 1s level, for the metals too. A shift with the hole comes from the cost in total energy of taking an electron from one atom's O 1s, In 3d, Ga 2p or Zn 2p shell and out of the cell, while the valence electrons relax, without spin, and the atoms and the other core electrons are held. That cost less the 1s level's depth is set against its mean over eight O, or two atoms of that metal, drawn at random from the perfect cell, and the difference is added to the initial-state shift. A defect's cell is aligned with the perfect one on the levels of the half of the atoms that lie furthest from the defect. The atoms described are any hydroxyl's O, the nearest metal to any H on metal and, where electrons are trapped, the nearby metal or pair of metals whose spheres gain most s electrons in r²SCAN. Beside an H, those must also match the metals that hold the electrons in our DFT code. If that leaves no O or no metal, the most changed one is added, which is that within 4 Å whose 1s level the defect moves most, up or down. In, Ga and Zn count as bonded to O within 2.65, 2.35 and 2.5 Å, and to H within 2.45, 2.2 and 2.25, and H to O within 1.3.", "film's_making": "The film is modelled by 7 cubic, periodic and stoichiometric cells of 174 atoms, with no surface and no hydrogen of their own. A learned potential cooled each from a melt, at 30 K/ps from 1,900 to 700 K, at no pressure. Most compositions were cooled more slowly, but those like this one then tend to crystallise. 1 more of this film's cells was dropped for beginning to crystallise. r²SCAN relaxed the cells to zero pressure, though a cube keeps a shear stress of about 1 GPa, and aged them: it put a vacancy (neutral, and +2) or a proton at each O, or a hydride beside each metal atom, relaxed, undid that and relaxed again, and kept any form that was over 0.04 eV lower with no O–O or metal–metal bond. A wider search can still find lower ones. A sputtered or ALD film isn't made so, and its structure may differ.", "known_errors": "An initial-state shift can have the wrong sign beside a defect: in our first 450 or so defects, r²SCAN's hole added 0.4 to 1.0 eV at a hydroxyl, and took 0.3 to 1.0 eV from a metal with trapped electrons, 0.2 ± 0.1 from a hydride's metal and 0.1 ± 0.2 from an O beside a vacancy. Beside a charged defect that was alone, with no free carriers, the shifts would be roughly 0.2 eV higher for each positive charge and lower for each negative one, which can be 100% of them, and that isn't added. The few drawn atoms leave the zero of the shifts with a hole unsure by about 0.04 eV, or 8% of a shift of 0.5 eV. In five defects' cells, a cutoff of 600 eV or four k-points moved r²SCAN's shifts by at most 0.01 eV, or 2% of their mean size. Between gases, such shifts were within about 5% of those of PySCF with all electrons, though each metal had only two or three gases. No larger cell was tried, and no second code has repeated a film.", "lab_check": "Against hydroxyls' measured O 1s shifts in eight crystalline hydroxides and oxyhydroxides, r²SCAN's were 14% (0.16 eV) off on average, mostly too small, which passes our bar of 25%. LAK's and HSE06's were 12% off. In amorphous InGaZnO₄, ZnGa₂O₄ and ZnAl₂O₄, seven separations of O 1s from a metal's line, less the same in that metal's own oxide, were 92% (0.23 eV) off in r²SCAN, which misses that bar, though the sources themselves scatter by 0.1 to 0.3 eV. The shifts of metal–metal bonds in GaSe and InSe had the right sign and were 33% too small, but are too few for a test. No shift at a vacancy or a hydride was checked.", "series": "XPS shifts: added H atoms in amorphous In–Zn oxide (In:Zn = 5:1)", "cell": {"name": "cell 4, site 123", "atoms_with_no_defect": "In60 Zn12 O102", "side_Å": 13.25, "film's_density_g/cm³": 6.63}, "charge": "+1", "hydrogen_is": "a hydroxyl", "atoms_within_4_Å_of_the_defect_or_described_below,_by_their_numbers_in_this_cell,_xyz_in_Å": "H 174: 0.00 0.00 0.00; O 157: 0.15 0.99 0.00; O 155: -0.46 -1.56 0.19; In 58: 0.11 -1.85 -1.73; In 37: -1.98 1.58 0.51; In 16: 0.73 1.46 2.14; O 123: 1.35 -0.02 -2.40; In 53: 0.81 1.98 -1.88; O 93: 1.60 -0.42 2.32; O 141: -2.52 0.57 -1.28; Zn 65: -2.02 -1.67 1.27; In 27: 1.19 -2.33 1.37; O 98: -2.11 0.17 2.06; O 88: 2.01 -2.20 -0.76; In 34: 3.05 -0.45 -1.26; O 138: -0.66 2.95 1.47; O 139: 3.22 1.31 -0.18; O 135: -1.04 -1.35 -3.33; O 99: -1.73 3.23 -1.37; O 77: -0.40 1.61 -3.58", "atoms": [{"line": "O 1s of atom 157", "is": "a hydroxyl's O", "neighbours_(and_how_many_O_each_metal_has)": "In at 2.22 Å (5 O), In at 2.26 Å (5 O), In at 2.27 Å (6 O); H at 1.002 Å", "from_the_defect_Å": 1.0, "in_the_perfect_film": "In at 2.19 Å (5 O), In at 2.21 Å (5 O), In at 2.23 Å (6 O), In at 2.34 Å (5 O)", "moved_from_there_Å": 0.23, "initial-state_shift_in_r²SCAN_eV": 0.72, "of_which_the_change_from_the_perfect_film_eV": 0.73, "shift_with_the_hole_eV": {"r²SCAN": 1.34, "LAK": 1.47, "HSE06": 1.34}}, {"line": "In 3d of atom 58", "is": "the most changed metal within 4 Å", "neighbours": "O at 2.03, 2.03, 2.16, 2.21 and 2.30 Å; nearest metal In at 3.11 Å", "from_the_defect_Å": 2.54, "in_the_perfect_film": "O at 2.02, 2.07, 2.21, 2.27 and 2.36 Å; nearest metal In at 3.19 Å", "moved_from_there_Å": 0.97, "initial-state_shift_in_r²SCAN_eV": 0.36, "of_which_the_change_from_the_perfect_film_eV": 0.34, "shift_with_the_hole_eV": {"r²SCAN": 0.36, "LAK": 0.35, "HSE06": 0.4}}], "other_atoms_within_4_Å": {"columns": "the atom (and its neighbours), its distance from the defect in Å, its initial-state shift in r²SCAN, and the change in that from the perfect film, in eV", "rows": ["O 155 (In2Zn) 1.64 -0.02 0.45", "In 37 (6 O) 2.59 -0.46 0.06", "In 16 (5 O) 2.69 0.41 -0.08", "O 123 (In4) 2.75 0.39 0.22", "In 53 (5 O) 2.85 0.80 0.28", "O 93 (In3) 2.85 -0.13 -0.03", "O 141 (In3) 2.88 -0.06 -0.23", "Zn 65 (4 O) 2.91 -0.18 0.11", "In 27 (6 O) 2.95 -0.10 0.23", "O 98 (In2Zn) 2.96 -0.52 -0.03", "O 88 (In4) 3.08 0.21 0.31", "In 34 (5 O) 3.33 -0.07 0.15", "O 138 (In3Zn) 3.36 -0.27 -0.09", "O 139 (In3) 3.48 0.21 0.08", "O 135 (In3) 3.74 0.01 0.24", "O 99 (In4) 3.91 -0.12 -0.05", "O 77 (In4) 3.94 0.35 0.14"]}, "initial-state_shifts_in_r²SCAN_of_the_cell's_101_O_other_than_a_hydroxyl's": {"mean_change_from_the_perfect_film_of_the_11_within_4_Å_eV": 0.09, "greatest_eV": {"here": 1.01, "at_the_same_sites_in_the_perfect_film": 0.88}, "number_over_+0.8_eV": {"here": 2, "at_the_same_sites_in_the_perfect_film": 1}}, "rough_addition_to_the_shifts_beside_the_defect_if_it_were_alone,_with_no_background_or_free_carriers,_as_a_point_charge_in_the_film's_calculated_static_permittivity_eV": 0.16, "mean_seconds_for_one_hole_on_16_vCPUs,_with_the_last_two_starting_from_r²SCAN's_orbitals": {"the start in PBEsol": 302, "r²SCAN": 442, "LAK": 859, "HSE06": 3630}, "run_times": ["r²SCAN ground state, with core levels and field gradients, in VASP, 2 runs (174 to 175 atoms): 509 to 573 s each on 16 vCPUs (Intel Xeon).", "single points with a core hole in r²SCAN, then LAK, then HSE06, in VASP, 2 runs (175 atoms): 4,685 to 5,786 s each on 16 vCPUs (AMD EPYC).", "LAK ground state, with core levels and field gradients, in VASP (175 atoms): 957 s on 16 vCPUs (Intel Xeon).", "HSE06 ground state, with core levels and field gradients, in VASP (175 atoms): 2,453 s on 16 vCPUs (Intel Xeon)."]}